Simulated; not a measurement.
{"material": "amorphous SiO₂/largely crystalline HfO₂ with an oxide layer of 75% Lu and 25% P", "family": "dipole layers between amorphous silica and largely crystalline hafnia", "design": {"dopant": "Lu", "codopant": "P", "share": 25}, "added_cations_1e14_per_cm2": {"Lu": 5.44, "P": 1.81}, "method": "Learned potentials made this structure. NEP89 quenched the two films, and PET-MAD relaxed them, and then, with every mass set to 25 u, melted the middle of the stack at 5000 K, held it at 3200 K for 4.5 ps, cooled it to 1400 K in 9 ps and then to 100 K, and relaxed it. r²SCAN at 500 eV (PAW, Γ point, dipole correction) then relaxed it for up to 12 steps, towards 0.12 eV/Å. Atoms tagged 0 stayed where the potentials put them, and those tagged 2 moved as one body. The undoped stacks' and crystalline oxides' values were calculated beforehand in the DFT code, with the same PAW files. A threshold shift is the vacuum step of a blank, which is the same stack with a layer of HfO₂, less this stack's. In trials with P alone, no chain of bonds joined the silica to the hafnia in 3 of 16 cells. The shift of such a cell is that of two separate faces with the oxide between them, and not of a bonded gate stack.", "check_against_measurements": "This method missed its check: for six elements, differences between mean shifts were 0.32 V off, where 0.25 was allowed and predicting no change gives 0.44. That supports a large change's direction, and not its size. The other quantities are unchecked. No measured shift was compared for Lu. No measured shift was compared for P.", "limits": "There is no silicon channel, gate metal or fixed charge, and the layer was put at the interface by hand. The potentials have no explicit long-range electrostatics. PET-MAD's energies favour large dipoles more than r²SCAN's do, so it probably exaggerates differences between layers. The slab's free faces can set its gap. The melt's height is fixed by an assumed volume for each oxide, which the added thickness mostly repeats.", "note": "This is one small glass. Its step scatters from glass to glass by 0.6 to 1.2 V, depending on the layer, so only the mean of many is a prediction. A state's shares are as the DFT code divides it among the atoms, and another division would give other shares.", "zero_of_the_shifts": "The blank only adds HfO₂ to HfO₂, which should shift nothing, yet its vacuum step lies 0.26 ± 0.05 V from that of the stack with no layer, for an unknown cause. So the zero of these shifts is unsure by about that much, and those from the blank were mostly more negative than the measured ones.", "threshold_shift_of_all_cells_V": {"mean": -0.301, "standard_error": 0.088, "cells": 125, "mean_from_the_stack_with_no_layer": -0.046}, "r2SCAN": {"vacuum_step_hafnia_less_silica_eV": -0.094, "slab_gap_eV": 4.07, "highest_filled_state_shares": {"Si": 0.0, "O": 0.96, "Hf": 0.04, "P": 0.0, "Lu": 0.0}, "lowest_empty_state_shares": {"Si": 0.15, "O": 0.69, "Hf": 0.06, "P": 0.01, "Lu": 0.1}, "threshold_shift_V": -1.45, "largest_force_left_eV_per_angstrom": 0.435, "dopants": {"Lu": {"effective_coordination_number": 4.48, "oxygen_bond_angstrom": 2.171, "share_of_its_oxygens_on_Si": 0.24, "share_of_its_oxygens_on_Hf": 0.64}, "P": {"effective_coordination_number": 3.98, "oxygen_bond_angstrom": 1.536, "share_of_its_oxygens_on_Si": 0.12, "share_of_its_oxygens_on_Hf": 0.38}}, "Si_O_Si_bridges": 45, "oxygens_on_one_Si": 6, "O_O_bonds": 0}, "structure_from_the_learned_potentials": {"cell_angstrom": [10.5, 10.5, 29.0], "elements": "Si O Si Si Si O O O O Si O O Si O O O O O Si O O Si O O Si Si O Si O Si O O O O Si O O Si O Si O O O Si Si O Si Si Si O Si O O O Si O O O O O O O O Si O O O O O Si O O Hf O Hf O O O O O O Hf O O O Hf Hf O Hf O O Hf Hf Hf O O Hf O Hf O O Hf Hf Hf O Hf O O O Hf O O Hf Hf Hf O O O O O O Hf O O Hf O O O O O O O O O O Hf O O Hf Hf O O O O P O Lu O O Lu Lu O Lu O O Lu O O O O O O Lu P O O", "tags": "0000100111000100000111001101100111011011100001101100001110011011110010002212121222122121222221112111211221222211221221211221112222211111121111111111111111111111111111", "positions_angstrom": [[8.664, 9.329, 6.059], [10.185, 8.838, 5.998], [7.684, 6.596, 5.912], [7.259, 2.282, 8.338], [7.479, 8.997, 11.452], [2.057, 10.131, 5.98], [5.978, 1.662, 7.544], [2.821, 6.598, 11.819], [6.111, 9.78, 11.918], [2.764, 2.346, 8.905], [9.453, 3.037, 5.065], [3.985, 9.291, 7.455], [4.941, 5.082, 6.085], [10.205, 10.291, 9.516], [10.035, 4.465, 7.314], [1.264, 8.725, 8.044], [8.048, 9.364, 7.579], [1.68, 3.224, 8.111], [7.469, 8.053, 8.378], [2.559, 2.155, 13.008], [3.769, 7.429, 9.642], [6.238, 7.268, 13.271], [6.226, 5.941, 5.569], [8.746, 0.332, 5.448], [5.187, 4.341, 9.02], [4.177, 6.542, 10.953], [8.416, 2.32, 7.222], [9.12, 0.652, 10.369], [4.13, 3.142, 9.072], [5.539, 1.998, 5.998], [4.389, 0.881, 5.728], [9.982, 7.524, 9.523], [1.435, 8.652, 10.743], [7.904, 1.32, 9.515], [3.386, 0.126, 6.769], [2.283, 1.852, 10.377], [0.473, 5.071, 9.723], [2.026, 5.938, 5.932], [8.601, 10.132, 11.515], [4.799, 10.358, 11.212], [6.69, 3.672, 8.989], [6.88, 1.986, 5.076], [7.811, 8.13, 5.311], [4.512, 8.522, 8.756], [0.859, 4.606, 8.228], [9.732, 1.855, 11.319], [3.032, 1.408, 11.735], [1.22, 8.806, 6.422], [1.586, 7.669, 12.064], [4.839, 5.179, 10.372], [9.922, 4.499, 5.685], [8.8, 5.603, 5.29], [1.813, 5.718, 7.533], [5.887, 7.891, 8.238], [10.02, 6.173, 10.475], [0.255, 6.664, 11.922], [7.737, 2.488, 12.799], [4.932, 5.23, 7.689], [3.539, 5.602, 5.467], [5.339, 7.105, 11.935], [5.47, 7.971, 14.498], [0.9, 5.006, 5.169], [4.821, 9.818, 9.724], [0.479, 8.824, 9.454], [7.546, 8.328, 9.993], [8.669, 5.625, 11.062], [4.967, 3.49, 5.774], [1.839, 7.519, 5.679], [7.656, 7.933, 12.672], [8.409, 1.913, 5.651], [7.998, 6.759, 7.526], [3.024, 1.074, 8.013], [6.261, 5.273, 22.409], [7.372, 3.523, 22.119], [10.125, 0.221, 19.725], [10.094, 0.02, 21.921], [3.502, 9.489, 16.161], [7.703, 1.774, 23.933], [6.419, 3.472, 18.489], [4.894, 1.77, 23.885], [10.093, 3.516, 21.917], [3.596, 0.02, 23.508], [5.657, 0.181, 17.98], [2.124, 0.019, 22.116], [7.374, 0.025, 22.119], [4.658, 7.04, 19.776], [1.009, 1.77, 22.398], [6.921, 8.509, 16.457], [1.011, 8.77, 22.4], [2.452, 8.771, 23.93], [2.451, 1.773, 23.924], [8.848, 3.52, 23.506], [1.01, 5.269, 22.399], [5.389, 9.861, 16.086], [5.945, 8.77, 20.318], [4.566, 5.481, 16.063], [6.261, 8.774, 22.407], [10.166, 5.747, 14.958], [7.335, 5.429, 18.741], [8.525, 10.07, 18.716], [4.845, 0.023, 21.925], [10.343, 6.999, 19.722], [10.43, 3.468, 19.742], [8.848, 0.022, 23.508], [7.705, 5.271, 23.935], [9.854, 1.117, 16.161], [10.146, 1.771, 23.877], [4.895, 5.272, 23.883], [2.123, 7.02, 22.117], [6.258, 1.773, 22.408], [7.963, 5.864, 16.713], [8.911, 1.982, 19.68], [3.597, 7.019, 23.509], [3.594, 3.52, 23.508], [6.219, 6.632, 16.033], [10.091, 7.019, 21.917], [4.894, 8.77, 23.88], [8.432, 7.105, 19.282], [2.452, 5.27, 23.929], [3.78, 5.183, 19.597], [3.641, 1.8, 19.315], [8.85, 7.021, 23.508], [7.704, 8.777, 23.934], [0.052, 6.885, 17.711], [4.766, 3.467, 19.744], [1.027, 3.773, 18.072], [4.843, 7.021, 21.924], [10.146, 5.268, 23.874], [4.843, 3.52, 21.925], [2.124, 3.522, 22.112], [10.146, 8.766, 23.876], [6.191, 5.341, 20.363], [0.493, 8.848, 20.143], [0.373, 0.85, 17.933], [0.941, 1.774, 20.295], [10.106, 5.034, 16.772], [0.696, 5.289, 20.329], [7.373, 7.024, 22.124], [4.703, 10.314, 19.783], [7.293, 1.496, 18.558], [10.113, 9.569, 15.963], [3.57, 8.695, 19.44], [5.657, 0.633, 14.686], [5.787, 6.679, 18.087], [3.927, 4.14, 15.67], [7.983, 1.404, 16.701], [1.133, 3.031, 14.344], [2.472, 4.376, 15.236], [4.767, 1.538, 11.496], [9.027, 5.75, 13.22], [1.665, 9.577, 15.193], [4.77, 3.617, 14.487], [5.747, 2.171, 13.442], [6.918, 5.974, 14.022], [1.602, 8.45, 13.432], [2.21, 2.079, 17.699], [9.825, 1.416, 13.827], [3.924, 3.146, 16.837], [6.05, 1.595, 20.285], [9.103, 4.505, 18.613], [9.934, 3.708, 12.944], [10.114, 3.165, 15.934], [8.834, 8.428, 17.338], [9.247, 2.338, 12.752], [3.296, 10.264, 11.854], [1.487, 1.238, 15.57]]}, "structure_after_r2SCAN": {"cell_angstrom": [10.5, 10.5, 29.0], "elements": "Si O Si Si Si O O O O Si O O Si O O O O O Si O O Si O O Si Si O Si O Si O O O O Si O O Si O Si O O O Si Si O Si Si Si O Si O O O Si O O O O O O O O Si O O O O O Si O O Hf O Hf O O O O O O Hf O O O Hf Hf O Hf O O Hf Hf Hf O O Hf O Hf O O Hf Hf Hf O Hf O O O Hf O O Hf Hf Hf O O O O O O Hf O O Hf O O O O O O O O O O Hf O O Hf Hf O O O O P O Lu O O Lu Lu O Lu O O Lu O O O O O O Lu P O O", "tags": "0000100111000100000111001101100111011011100001101100001110011011110010002212121222122121222221112111211221222211221221211221112222211111121111111111111111111111111111", "positions_angstrom": [[8.664, 9.329, 6.059], [10.185, 8.838, 5.998], [7.684, 6.596, 5.912], [7.259, 2.282, 8.338], [7.547, 9.0, 11.428], [2.057, 10.131, 5.98], [5.978, 1.662, 7.544], [2.81, 6.481, 11.726], [6.184, 9.765, 11.882], [2.774, 2.356, 8.896], [9.453, 3.037, 5.065], [3.985, 9.291, 7.455], [4.941, 5.082, 6.085], [10.233, 10.288, 9.467], [10.035, 4.465, 7.314], [1.264, 8.725, 8.044], [8.048, 9.364, 7.579], [1.68, 3.224, 8.111], [7.469, 8.053, 8.378], [3.142, 2.525, 12.918], [3.754, 7.378, 9.564], [6.274, 7.233, 13.136], [6.226, 5.941, 5.569], [8.746, 0.332, 5.448], [5.206, 4.329, 9.001], [4.178, 6.515, 10.882], [8.416, 2.32, 7.222], [9.136, 0.644, 10.31], [4.15, 3.138, 9.008], [5.539, 1.998, 5.998], [4.389, 0.881, 5.728], [9.997, 7.522, 9.5], [1.481, 8.642, 10.721], [7.88, 1.273, 9.479], [3.386, 0.126, 6.769], [2.353, 1.922, 10.406], [0.492, 5.07, 9.718], [2.026, 5.938, 5.932], [8.674, 10.127, 11.479], [4.89, 10.388, 11.209], [6.712, 3.68, 8.971], [6.88, 1.986, 5.076], [7.811, 8.13, 5.311], [4.512, 8.522, 8.756], [0.859, 4.606, 8.228], [9.744, 1.892, 11.175], [3.29, 1.577, 11.678], [1.22, 8.806, 6.422], [1.626, 7.606, 12.006], [4.866, 5.145, 10.357], [9.922, 4.499, 5.685], [8.8, 5.603, 5.29], [1.813, 5.718, 7.533], [5.887, 7.891, 8.238], [10.02, 6.17, 10.445], [0.254, 6.671, 11.874], [7.828, 2.578, 12.743], [4.932, 5.23, 7.689], [3.539, 5.602, 5.467], [5.338, 7.143, 11.818], [5.55, 7.984, 14.351], [0.9, 5.006, 5.169], [4.782, 9.777, 9.752], [0.494, 8.819, 9.455], [7.584, 8.328, 9.971], [8.676, 5.595, 11.011], [4.967, 3.49, 5.774], [1.839, 7.519, 5.679], [7.714, 7.895, 12.599], [8.409, 1.913, 5.651], [7.998, 6.759, 7.526], [3.024, 1.074, 8.013], [6.507, 5.29, 22.124], [7.619, 3.54, 21.834], [10.338, 0.218, 19.452], [10.34, 0.037, 21.636], [3.706, 9.543, 16.077], [7.95, 1.791, 23.648], [6.677, 3.488, 18.181], [5.141, 1.787, 23.6], [10.339, 3.533, 21.632], [3.843, 0.037, 23.223], [5.891, 0.218, 17.714], [2.371, 0.036, 21.831], [7.621, 0.042, 21.835], [4.884, 7.078, 19.54], [1.256, 1.787, 22.113], [7.119, 8.537, 16.2], [1.257, 8.787, 22.116], [2.699, 8.788, 23.646], [2.698, 1.79, 23.639], [9.095, 3.537, 23.221], [1.257, 5.286, 22.114], [5.576, 9.891, 15.862], [6.187, 8.796, 20.035], [4.564, 5.705, 15.983], [6.508, 8.791, 22.122], [10.432, 5.639, 14.728], [7.584, 5.426, 18.467], [8.759, 10.059, 18.428], [5.091, 0.04, 21.64], [10.616, 7.017, 19.462], [10.614, 3.469, 19.511], [9.094, 0.039, 23.223], [7.952, 5.288, 23.65], [10.016, 1.084, 15.899], [10.393, 1.788, 23.593], [5.142, 5.289, 23.599], [2.37, 7.037, 21.832], [6.505, 1.79, 22.124], [8.167, 5.921, 16.433], [9.136, 1.964, 19.418], [3.844, 7.036, 23.224], [3.841, 3.537, 23.223], [6.375, 6.673, 15.876], [10.338, 7.036, 21.632], [5.141, 8.787, 23.596], [8.708, 7.073, 19.029], [2.698, 5.287, 23.645], [4.003, 5.249, 19.412], [3.855, 1.748, 19.119], [9.097, 7.038, 23.224], [7.951, 8.794, 23.65], [0.317, 6.868, 17.451], [4.971, 3.511, 19.386], [1.252, 3.761, 17.86], [5.09, 7.038, 21.64], [10.393, 5.285, 23.589], [5.09, 3.537, 21.641], [2.37, 3.539, 21.828], [10.393, 8.782, 23.592], [6.449, 5.315, 20.075], [0.749, 8.872, 19.856], [0.599, 0.794, 17.64], [1.177, 1.787, 19.969], [10.434, 4.993, 16.582], [0.915, 5.294, 20.05], [7.619, 7.041, 21.84], [4.919, 10.339, 19.524], [7.504, 1.519, 18.29], [10.27, 9.537, 15.725], [3.792, 8.713, 19.188], [5.727, 0.69, 14.45], [6.039, 6.697, 17.874], [4.091, 4.273, 15.825], [8.165, 1.424, 16.41], [1.359, 3.048, 14.176], [2.644, 4.251, 15.313], [4.969, 1.571, 11.28], [9.074, 5.656, 13.173], [1.861, 9.535, 15.099], [5.062, 3.634, 14.822], [5.749, 2.349, 13.386], [6.908, 5.899, 13.84], [1.764, 8.364, 13.369], [2.389, 2.026, 17.569], [9.929, 1.373, 13.636], [4.106, 3.453, 17.13], [6.288, 1.627, 19.992], [9.328, 4.457, 18.299], [10.09, 3.687, 12.807], [10.364, 3.111, 15.735], [9.024, 8.384, 17.098], [9.327, 2.359, 12.636], [3.415, 10.436, 11.938], [1.698, 1.198, 15.247]]}, "run_times": ["melt and quench of 2 cells with the learned potential PET-MAD, 64 runs (166 atoms): 4,031 to 7,036 s each on 4 vCPUs (AMD EPYC).", "r²SCAN relaxation, 126 runs (166 atoms): 109 to 1,159 s each on 16 vCPUs (AMD EPYC, Intel Xeon).", "HSE06 single point, 4 runs (166 atoms): 487 to 1,197 s each on 16 vCPUs (AMD EPYC, Intel Xeon)."]}